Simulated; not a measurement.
{"formula": "CaHfAsP", "space_group": "R3m", "property": "Bader charges", "method": {"name": "r²SCAN, with Bader's analysis of the density", "program": "our DFT code", "known_error": "In our tests on over 100 crystals, our DFT code's and VASP's mean charges of an element differed by 0.01 e in the median, and by about 0.3 e at most, in perchlorates, where our DFT code's match a calculation with all the electrons."}, "notes": ["A Bader charge is not an oxidation state: in a salt it's usually smaller, and in an alloy it also counts how the atoms share the space.", "Our own script averages the atoms' charges, and gives any maximum of the density on a bond between two like atoms of a non-metal or metalloid to those atoms.", "Electrons between the atoms, as in an electride, count as an atom's unless the density has a maximum there.", "The values leave out spin–orbit coupling."], "values": {"mean_charges_e": {"Ca": 1.42, "Hf": 1.94, "As": -1.62, "P": -1.73}, "mean_basin_volumes_Å3": {"Ca": 13.4, "Hf": 13.8, "As": 30.8, "P": 29.2}}, "structure": {"cell": {"a": 3.883, "c": 20.05}, "sites": [["Ca", "3a", 0, 0, 0], ["Hf", "3a", 0, 0, 0.4953], ["As", "3a", 0, 0, 0.2395], ["P", "3a", 0, 0, 0.7576]], "relaxed_in": "r²SCAN", "starting_structure": "a calculated one from the Alexandria database"}, "ground_state": {"method": "r²SCAN", "program": "our DFT code", "energy_above_hull_meV_per_atom": 2, "magnetic_order": "none"}, "run_times": {"this_property": ["Our DFT code, r²SCAN single point with Bader charges (4 atoms, 2,916 k-points): 39 s on 4 vCPUs (AMD EPYC)."]}}